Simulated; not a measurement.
{"formula": "LaPdGa3", "space_group": "I4mm", "property": "optical response and colour of a metal", "method": {"name": "r²SCAN", "program": "dft", "known_error": "In our tests on 21 metals, its reflectance near 633 nm missed the measured one by 4 percentage points in the median, but by 19 to 28 in copper, TiN and AuAl₂, and in an earlier test by 38 in VN."}, "notes": ["The spectrum is that of independent particles, without local fields or spin–orbit coupling. The free electrons' damping isn't calculated, but taken as 0.1 eV. The transitions between bands are smeared by 0.1 eV, and their lifetimes, which would smooth peaks and dips, are left out.", "A reflectance is a flat surface's at normal incidence, and the colour is that of its mirror reflection in daylight. They and ε are means over polarisations. The film is free-standing and has that mean ε, and the sunlight is AM1.5G. The sphere is far smaller than the wavelength, and a value for a range is a mean over photon energy.", "r²SCAN misplaces the f levels of La, so the transitions from or to them are unreliable.", "The lowest plasmon is taken as the first energy at which ε₁ rises through zero with an ε₂ under 2, or under 5 if that zero is sharp. The strongest peak of energy loss can lie far higher. Over 8 eV ε₁ often grazes zero, so the plasmon can be many eV wide, and another zero could have counted. Its energy hasn't been tested against measurement."], "structure": {"cell": {"a": 4.349, "c": 10.592}, "sites": [["La", "2a", 0, 0, 0], ["Pd", "2a", 0, 0, 0.36], ["Ga", "2a", 0, 0, 0.5945], ["Ga", "4b", 0, 0.5, 0.2425]], "relaxed_in": "r²SCAN", "starting_structure": "a calculated one from the Open Quantum Materials Database"}, "values": {"unscreened_plasma_energy_of_free_electrons_eV": 4.79, "least_unscreened_plasma_energy_over_polarisations_eV": 4.25, "polarisation_of_plasmon_and_onset": "across c", "lowest_plasmon_eV": 13.23, "interband_onset_eV": null, "reflectance_percent": {"450 nm": 50, "550 nm": 58, "633 nm": 59, "650 nm": 60}, "permittivity_at_633_nm": {"ε1": -7.0, "ε2": 19}, "interband_ε2": {"0.5 eV": 49, "0.75 eV": 51, "1 eV": 35, "1.25 eV": 36, "1.5 eV": 33, "2 eV": 18, "3 eV": 13, "5 eV": 8.0}, "plasmonic_quality_−ε1/ε2_at_633_nm": 0.38, "colour_CIELAB": {"L*": 80, "a*": 0, "b*": 6, "C*": 6}, "sunlight_absorbed_by_an_opaque_piece_percent": 38, "daylight_through_a_10_nm_film_percent": 27, "width_of_hyperbolic_range_eV": 0.0, "absorption_of_a_small_sphere_in_water_um2_per_um3": {"400 to 700 nm": 17, "700 to 1350 nm": 4.8}, "mean_interband_ε2_from_800_to_2500_nm": 41}, "ground_state": {"method": "r²SCAN", "program": "dft", "energy_above_hull_meV_per_atom": 19, "magnetic_order": "none"}, "notes_on_the_results": {"notes": ["The free electrons' plasma energy is 4.79 eV (5.0 across c and 4.3 along c). The plasmon is given for light polarised across c, where the crystal conducts best. That polarisation's ε₁ first rises through zero at 1.07 eV, but with an ε₂ of 32 that is too damped to count as a plasmon. The lowest zero that is sharp, or has little loss, is the plasmon at 13.23 eV.", "Up to 8 eV, the mean ε₂ of the transitions between bands has a local peak of 50 at 0.7 eV. For light polarised across c, the ε₂ of the transitions between bands is already over 1 at 0.3 eV, the lowest energy that is looked at, so no onset is given. A clear window, in which it stays under 1 just above the plasmon, is looked for only where the plasmon lies under 5 eV.", "At 633 nm, by axis, ε is −11 + 21i across c and 1.4 + 13i along c. Depending on the polarisation, it reflects 66% across c and 45% along c, a contrast of 21 points.", "The absorption of a small sphere of it in water has no strong, clear peak between 0.5 and 5 eV, but rises to 66 μm² per μm³ by 5 eV. The sphere's plasmon needs ε₁ near −3.5 and a small ε₂.", "From 1.87 eV to 3.44 eV, ε₁ is negative for one polarisation and positive for another, and that is the widest of several such stretches. But to count as hyperbolic it has to be larger in size than ε₂ in both, and no such range is 0.05 eV wide. Within that stretch it comes nearest at 2.16 eV, where ε is −10 + 17i across c and 2.6 + 15i along c.", "The remaining notes are on the crystal's structure and ground state.", "The crystal lies 19 meV per atom above another structure of this formula, one built by analogy in space group Cmcm."]}, "run_times": {"this_property": ["r²SCAN single point with independent-particle optics (5 atoms, 576 k-points, 82 bands, k·p interpolation between the k-points): 56 s on 4 vCPUs (Intel Xeon)."]}}